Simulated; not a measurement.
{"formula": "TlFeF4", "space_group": "C2/c", "property": "magnetic ground state among collinear orders", "method": {"name": "r²SCAN+U (U = 2.5 eV on Fe)", "program": "dft", "known_error": "On oxides and halides with a U in our tests, it told rightly whether a magnet has a net moment or is an antiferromagnet in 158 of 184, missed measured ordered moments by 0.3 μB on average, and gave an order to 10 of 11 that really have none. Its competing phases and elements may have used any of our builds. Put on one zero, their energies agreed within 0.13 meV per atom in nine of ten, but about one magnetic run in fifty ended in another state."}, "notes": ["The moments are spins alone, and a site's is that within a sphere whose radius is about 0.4 of its atom's shortest bond.", "A label such as F1 counts that element's sites, in the structure's order.", "The values with spin–orbit coupling rest on a further run, with no atom moved and the spins started along c. All the others leave it out.", "In our tests on five chlorides and bromides, the gap in r²SCAN with a U was up to 1.5 eV too narrow. We have tested no fluoride, whose gap may be several eV too narrow."], "caution": "Some of these results are doubtful; see the notes after them.", "values": {"magnetic_order": "antiferromagnetic", "kind_of_order_is_decided_in_this_method": true, "net_moment_μB_per_formula_unit": 0.0, "site_moments_μB": {"Fe": [4.04, -4.04], "F1": [0.11, -0.11]}, "with_spin_orbit": {"sizes_of_spin_moments_μB": {"Fe": 4.03}}, "without_it_on_the_same_k_points": {"sizes_of_spin_moments_μB": {"Fe": 4.04}}, "list_of_orders": [{"order": "the ground state's order (spins opposed in all of the Fe–Fe pairs at 3.76 Å, all at 6.40 Å and none at 7.29 Å)", "energy_meV_per_magnetic_atom": -72}, {"order": "spins opposed in all of the Fe–Fe pairs at 3.76 Å, none at 6.40 Å and all at 7.29 Å", "energy_meV_per_magnetic_atom": -71}, {"order": "spins opposed in half of the Fe–Fe pairs at 3.76 Å, half at 6.40 Å and none at 7.29 Å", "energy_meV_per_magnetic_atom": -37}, {"order": "spins opposed in half of the Fe–Fe pairs at 3.76 Å, half at 6.40 Å and all at 7.29 Å", "energy_meV_per_magnetic_atom": -37}, {"order": "parallel spins", "energy_meV_per_magnetic_atom": 0}]}, "structure": {"cell": {"a": 13.617, "b": 5.259, "c": 5.384, "beta": 110.25}, "sites": [["Tl", "4e", 0, 0.2342, 0.25], ["Fe", "4c", 0.25, 0.25, 0], ["F", "8f", 0.1081, 0.3484, 0.8985], ["F", "8f", 0.2158, 0.0514, 0.6718]], "relaxed_in": "r²SCAN+U (U = 2.5 eV on Fe)", "starting_structure": "a calculated one from the Open Quantum Materials Database"}, "ground_state": {"method": "r²SCAN+U", "program": "dft", "energy_above_hull_meV_per_atom": 0}, "notes_on_the_results": {"notes": ["By their coarse meshes of k-points, the list's energies can be several meV off.", "Spins are opposed in all of the Fe–Fe pairs at 3.76 Å and in none at 5.26 Å. The spins form alternating (001) layers, 2.5 Å apart. The pairs that F bridges at over 140° are Fe–F–Fe at 3.76 Å (146°), all opposed.", "This is the lowest state found from ten collinear starts. The list's distances and energies, per Fe, are from rougher runs with fewer k-points, on the structure relaxed from parallel spins. With the two compared states relaxed and with the full k-points, this state lies 75 meV per Fe below parallel spins. The list leaves out further states, from −37 up."]}}